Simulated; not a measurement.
{"material": "Zn₀.₃₇₅Cd₀.₆₂₅S/In₀.₅Ga₀.₅P on Ge(110)", "family": "junctions between semiconductors of different families", "design": {"substrate": "Ge", "face": "110", "first": "Zn0.375Cd0.625S", "second": "In0.5Ga0.5P"}, "junction": "Zn₀.₃₇₅Cd₀.₆₂₅S/In₀.₅Ga₀.₅P on Ge(110)", "substrate": "Ge", "face": "110", "method": "VASP. Each layer is strained to the substrate's lattice and relaxed in r²SCAN+rVV10. Its band edges are HSE06's, plus the shift that spin–orbit coupling gives the valence edge in r²SCAN. A superlattice of the two, relaxed in r²SCAN, lines them up. An alloy's conduction edge is the centre of its lowest unfolded valley. Its valence edge comes from the centre of its cell's three top levels, split again by the standard three-band formula, with its parents' calculated splitting under this strain and the cell's own strength of spin–orbit coupling.", "check_against_measurements": {"summary": "Against 14 measured junctions between families, the barrier for holes missed by 0.38 eV on average and by up to 0.75. Ten have germanium or its tin alloy as one side, six of them from one laboratory, and all ten steps came out too large in size. Only two join a III–V to a II–VI, and both came out about 0.2 eV too small. The other two, with silicon and copper chloride, came out 0.6 eV too small, and silicon-rich layers were left out of these rules after that was seen. Ten were measured on (001), where the offset depends on the interface's make-up, and all were calculated on (110). Barriers for electrons missed by 0.34 on average, their changes were no better than predicting none, and the gaps weren't scored.", "properties": {"barrier for holes": {"bar": "missed, with values 0.38 eV off on average against a bar of 0.34, though its error in a change is 0.17 where predicting no change has 0.49", "least_change_taken_as_resolved": "0.65 eV"}}, "failed": {"barrier for electrons": "an error in a change of 0.34 eV, against a bar of 0.17 and 0.33 for predicting no change"}}, "limits": "The atoms are at rest and the interfaces abrupt. Each layer is taken as coherent and uniform, whether or not it could be grown so. This method's gaps are mostly too small, by up to about 0.3 eV in cubic III–V compounds, 0.5 in cubic II–VI ones and 0.9 in ZnO, so it can close a narrow gap that is really open. Real interfaces between families mix and dope each other, which is left out. Against the centre of the top levels in cells of 256 atoms, in r²SCAN without spin–orbit coupling, an alloy's valence edge was mostly within 0.04 eV, but up to 0.12 too low in alloys of very unlike anions, whose highest, partly localised level lay up to 0.18 above it. The small cell also mixes the valleys, so the conduction edge can lie 0.3 eV above the cell's lowest level, and is then uncertain by about 0.1.", "definition": "A barrier is the step in energy that a carrier meets in passing from the first layer into the second, as the mean of the superlattice's two interfaces. For electrons it is the second layer's conduction edge less the first's, and for holes the first layer's valence edge less the second's.", "barriers_eV": {"HSE06": {"electrons": 0.486, "holes": -0.97}, "HSE06 with spin–orbit coupling": {"electrons": 0.486, "holes": -0.984}}, "alignment_as_calculated": "of type II, with electrons in the first layer and holes in the second, whose edges lie 1.46 eV apart, though its smaller barrier is near enough to zero for the method's error to change the type", "first_layer": {"material": "Zn0.375Cd0.625S", "cell": "one special quasirandom structure of 32 atoms", "unstrained_a_by_Vegards_law_A": 5.678, "mean_strain_in_plane_percent": -0.49, "strain_along_growth_axis_percent": 0.24, "mean_tensile_stress_in_plane_GPa": -0.6, "mean_bond_lengths_A": {"Cd–S": 2.521, "Zn–S": 2.348}, "band_gap_eV": {"HSE06": 2.454, "HSE06 with spin–orbit coupling": 2.442}, "HSE06_valleys_above_conduction_edge_eV": {"Γ": [0.0], "L": [1.73, 1.73, 1.69, 1.69], "X": [1.93, 1.93, 1.85], "Δ": [2.06, 2.06, 2.02]}, "splitting_of_top_two_valence_bands_from_its_parents_under_this_strain_eV": 0.02, "small_cells_own_highest_level_above_the_valence_edge_eV": 0.006, "structure_before_relaxing": {"cell_A": [[7.99, 0.0, 0.0], [0.0, 11.3, 0.0], [0.0, 0.0, 8.054]], "symbols": ["Zn", "S", "Zn", "S", "Cd", "S", "Zn", "S", "Zn", "S", "Cd", "S", "Zn", "S", "Cd", "S", "Cd", "S", "Cd", "S", "Cd", "S", "Cd", "S", "Zn", "S", "Cd", "S", "Cd", "S", "Cd", "S"], "positions_A": [[0.0, 0.0, 1.007], [0.0, 1.412, 3.02], [1.998, 2.825, 3.02], [1.998, 4.238, 1.007], [0.0, 0.0, 5.034], [0.0, 1.412, 7.047], [1.998, 2.825, 7.047], [1.998, 4.238, 5.034], [0.0, 5.65, 1.007], [0.0, 7.062, 3.02], [1.998, 8.475, 3.02], [1.998, 9.888, 1.007], [0.0, 5.65, 5.034], [0.0, 7.062, 7.047], [1.998, 8.475, 7.047], [1.998, 9.888, 5.034], [3.995, 0.0, 1.007], [3.995, 1.412, 3.02], [5.993, 2.825, 3.02], [5.993, 4.238, 1.007], [3.995, 0.0, 5.034], [3.995, 1.412, 7.047], [5.993, 2.825, 7.047], [5.993, 4.238, 5.034], [3.995, 5.65, 1.007], [3.995, 7.062, 3.02], [5.993, 8.475, 3.02], [5.993, 9.888, 1.007], [3.995, 5.65, 5.034], [3.995, 7.062, 7.047], [5.993, 8.475, 7.047], [5.993, 9.888, 5.034]]}, "structure_after_relaxing": {"cell_A": [[7.99, 0.0, 0.0], [0.0, 11.3, 0.0], [0.0, 0.0, 8.049]], "symbols": ["Zn", "S", "Zn", "S", "Cd", "S", "Zn", "S", "Zn", "S", "Cd", "S", "Zn", "S", "Cd", "S", "Cd", "S", "Cd", "S", "Cd", "S", "Cd", "S", "Zn", "S", "Cd", "S", "Cd", "S", "Cd", "S"], "positions_A": [[0.037, 0.077, 1.006], [0.12, 1.452, 2.891], [1.957, 2.902, 2.971], [1.991, 4.242, 1.006], [0.036, 0.096, 5.031], [0.12, 1.452, 7.171], [1.957, 2.902, 7.091], [1.859, 4.099, 5.031], [0.038, 5.582, 1.006], [0.016, 6.804, 3.021], [1.954, 8.404, 2.971], [1.876, 9.965, 1.006], [0.036, 5.565, 5.031], [0.016, 6.804, 7.04], [1.954, 8.404, 7.091], [1.998, 9.826, 5.031], [3.97, 0.07, 1.006], [3.879, 1.59, 3.016], [6.038, 2.885, 2.971], [5.988, 4.436, 1.006], [3.965, 0.081, 5.031], [3.879, 1.59, 7.045], [6.038, 2.885, 7.091], [6.095, 4.304, 5.031], [3.947, 5.588, 1.006], [3.991, 6.941, 2.895], [6.048, 8.412, 2.973], [6.121, 10.023, 1.006], [3.92, 5.582, 5.031], [3.991, 6.941, 7.167], [6.048, 8.412, 7.089], [5.998, 9.886, 5.031]]}}, "second_layer": {"material": "In0.5Ga0.5P", "cell": "one special quasirandom structure of 32 atoms", "unstrained_a_by_Vegards_law_A": 5.66, "mean_strain_in_plane_percent": -0.18, "strain_along_growth_axis_percent": 0.04, "mean_tensile_stress_in_plane_GPa": -0.2, "mean_bond_lengths_A": {"Ga–P": 2.374, "In–P": 2.529}, "band_gap_eV": {"HSE06": 1.97, "HSE06 with spin–orbit coupling": 1.944}, "HSE06_valleys_above_conduction_edge_eV": {"Γ": [0.0], "X": [0.35, 0.35, 0.22], "Δ": [0.38, 0.38, 0.24], "L": [0.31, 0.31, 0.29, 0.29]}, "splitting_of_top_two_valence_bands_from_its_parents_under_this_strain_eV": 0.013, "small_cells_own_highest_level_above_the_valence_edge_eV": 0.016, "structure_before_relaxing": {"cell_A": [[7.99, 0.0, 0.0], [0.0, 11.3, 0.0], [0.0, 0.0, 8.013]], "symbols": ["In", "P", "In", "P", "Ga", "P", "In", "P", "In", "P", "In", "P", "In", "P", "Ga", "P", "Ga", "P", "In", "P", "Ga", "P", "Ga", "P", "In", "P", "Ga", "P", "Ga", "P", "Ga", "P"], "positions_A": [[0.0, 0.0, 1.002], [0.0, 1.412, 3.005], [1.998, 2.825, 3.005], [1.998, 4.238, 1.002], [0.0, 0.0, 5.008], [0.0, 1.412, 7.011], [1.998, 2.825, 7.011], [1.998, 4.238, 5.008], [0.0, 5.65, 1.002], [0.0, 7.062, 3.005], [1.998, 8.475, 3.005], [1.998, 9.888, 1.002], [0.0, 5.65, 5.008], [0.0, 7.062, 7.011], [1.998, 8.475, 7.011], [1.998, 9.888, 5.008], [3.995, 0.0, 1.002], [3.995, 1.412, 3.005], [5.993, 2.825, 3.005], [5.993, 4.238, 1.002], [3.995, 0.0, 5.008], [3.995, 1.412, 7.011], [5.993, 2.825, 7.011], [5.993, 4.238, 5.008], [3.995, 5.65, 1.002], [3.995, 7.062, 3.005], [5.993, 8.475, 3.005], [5.993, 9.888, 1.002], [3.995, 5.65, 5.008], [3.995, 7.062, 7.011], [5.993, 8.475, 7.011], [5.993, 9.888, 5.008]]}, "structure_after_relaxing": {"cell_A": [[7.99, 0.0, 0.0], [0.0, 11.3, 0.0], [0.0, 0.0, 8.008]], "symbols": ["In", "P", "In", "P", "Ga", "P", "In", "P", "In", "P", "In", "P", "In", "P", "Ga", "P", "Ga", "P", "In", "P", "Ga", "P", "Ga", "P", "In", "P", "Ga", "P", "Ga", "P", "Ga", "P"], "positions_A": [[-0.034, -0.051, 0.964], [0.003, 1.293, 3.113], [2.038, 2.772, 3.045], [1.993, 4.236, 1.005], [-0.038, -0.045, 5.041], [-0.108, 1.41, 6.895], [2.033, 2.776, 6.969], [2.108, 4.359, 5.007], [-0.042, 5.705, 0.96], [-0.111, 7.18, 3.0], [2.032, 8.53, 3.038], [2.106, 9.888, 0.894], [-0.036, 5.71, 5.042], [0.004, 7.293, 7.006], [2.037, 8.542, 6.972], [1.995, 9.995, 5.113], [4.034, -0.065, 0.965], [3.998, 1.182, 3.0], [5.957, 2.769, 3.04], [5.991, 4.115, 0.892], [4.027, -0.054, 5.036], [4.1, 1.297, 7.004], [5.953, 2.768, 6.97], [5.885, 4.236, 5.116], [4.032, 5.7, 0.965], [4.104, 7.062, 3.109], [5.954, 8.519, 3.038], [5.887, 9.78, 1.003], [4.036, 5.708, 5.042], [3.999, 7.175, 6.9], [5.961, 8.53, 6.976], [5.988, 9.885, 5.008]]}}, "superlattice_before_relaxing": {"cell_A": [[7.99, 0.0, 0.0], [0.0, 11.3, 0.0], [0.0, 0.0, 32.115]], "symbols": ["Zn", "S", "Zn", "S", "Cd", "S", "Zn", "S", "Zn", "S", "Cd", "S", "Zn", "S", "Cd", "S", "Cd", "S", "Cd", "S", "Cd", "S", "Cd", "S", "Zn", "S", "Cd", "S", "Cd", "S", "Cd", "S", "Zn", "S", "Zn", "S", "Cd", "S", "Zn", "S", "Zn", "S", "Cd", "S", "Zn", "S", "Cd", "S", "Cd", "S", "Cd", "S", "Cd", "S", "Cd", "S", "Zn", "S", "Cd", "S", "Cd", "S", "Cd", "S", "In", "P", "In", "P", "Ga", "P", "In", "P", "In", "P", "In", "P", "In", "P", "Ga", "P", "Ga", "P", "In", "P", "Ga", "P", "Ga", "P", "In", "P", "Ga", "P", "Ga", "P", "Ga", "P", "In", "P", "In", "P", "Ga", "P", "In", "P", "In", "P", "In", "P", "In", "P", "Ga", "P", "Ga", "P", "In", "P", "Ga", "P", "Ga", "P", "In", "P", "Ga", "P", "Ga", "P", "Ga", "P"], "positions_A": [[0.037, 0.077, 1.006], [0.12, 1.452, 2.891], [1.957, 2.902, 2.971], [1.991, 4.242, 1.006], [0.036, 0.096, 5.031], [0.12, 1.452, 7.171], [1.957, 2.902, 7.091], [1.859, 4.099, 5.031], [0.038, 5.582, 1.006], [0.016, 6.804, 3.021], [1.954, 8.404, 2.971], [1.876, 9.965, 1.006], [0.036, 5.565, 5.031], [0.016, 6.804, 7.04], [1.954, 8.404, 7.091], [1.998, 9.826, 5.031], [3.97, 0.07, 1.006], [3.879, 1.59, 3.016], [6.038, 2.885, 2.971], [5.988, 4.436, 1.006], [3.965, 0.081, 5.031], [3.879, 1.59, 7.045], [6.038, 2.885, 7.091], [6.095, 4.304, 5.031], [3.947, 5.588, 1.006], [3.991, 6.941, 2.895], [6.048, 8.412, 2.973], [6.121, 10.023, 1.006], [3.92, 5.582, 5.031], [3.991, 6.941, 7.167], [6.048, 8.412, 7.089], [5.998, 9.886, 5.031], [0.037, 0.077, 9.056], [0.12, 1.452, 10.94], [1.957, 2.902, 11.02], [1.991, 4.242, 9.056], [0.036, 0.096, 13.08], [0.12, 1.452, 15.22], [1.957, 2.902, 15.14], [1.859, 4.099, 13.08], [0.038, 5.582, 9.056], [0.016, 6.804, 11.071], [1.954, 8.404, 11.021], [1.876, 9.965, 9.056], [0.036, 5.565, 13.08], [0.016, 6.804, 15.09], [1.954, 8.404, 15.14], [1.998, 9.826, 13.08], [3.97, 0.07, 9.056], [3.879, 1.59, 11.066], [6.038, 2.885, 11.02], [5.988, 4.436, 9.056], [3.965, 0.081, 13.08], [3.879, 1.59, 15.095], [6.038, 2.885, 15.14], [6.095, 4.304, 13.08], [3.947, 5.588, 9.056], [3.991, 6.941, 10.944], [6.048, 8.412, 11.022], [6.121, 10.023, 9.056], [3.92, 5.582, 13.08], [3.991, 6.941, 15.216], [6.048, 8.412, 15.138], [5.998, 9.886, 13.08], [7.957, 11.249, 17.063], [0.003, 1.293, 19.211], [2.038, 2.772, 19.144], [1.993, 4.236, 17.104], [7.952, 11.255, 21.14], [7.883, 1.41, 22.994], [2.033, 2.776, 23.068], [2.108, 4.359, 21.105], [7.948, 5.705, 17.059], [7.88, 7.18, 19.099], [2.032, 8.53, 19.137], [2.106, 9.888, 16.993], [7.955, 5.71, 21.14], [0.004, 7.293, 23.104], [2.037, 8.542, 23.071], [1.995, 9.995, 21.212], [4.034, 11.235, 17.064], [3.998, 1.182, 19.099], [5.957, 2.769, 19.139], [5.991, 4.115, 16.99], [4.027, 11.246, 21.135], [4.1, 1.297, 23.103], [5.953, 2.768, 23.069], [5.885, 4.236, 21.214], [4.032, 5.7, 17.064], [4.104, 7.062, 19.208], [5.954, 8.519, 19.136], [5.887, 9.78, 17.101], [4.036, 5.708, 21.14], [3.999, 7.175, 22.999], [5.961, 8.53, 23.075], [5.988, 9.885, 21.107], [7.957, 11.249, 25.071], [0.003, 1.293, 27.219], [2.038, 2.772, 27.152], [1.993, 4.236, 25.112], [7.952, 11.255, 29.148], [7.883, 1.41, 31.002], [2.033, 2.776, 31.076], [2.108, 4.359, 29.113], [7.948, 5.705, 25.067], [7.88, 7.18, 27.107], [2.032, 8.53, 27.145], [2.106, 9.888, 25.001], [7.955, 5.71, 29.148], [0.004, 7.293, 31.112], [2.037, 8.542, 31.079], [1.995, 9.995, 29.22], [4.034, 11.235, 25.072], [3.998, 1.182, 27.107], [5.957, 2.769, 27.147], [5.991, 4.115, 24.998], [4.027, 11.246, 29.143], [4.1, 1.297, 31.111], [5.953, 2.768, 31.076], [5.885, 4.236, 29.222], [4.032, 5.7, 25.072], [4.104, 7.062, 27.216], [5.954, 8.519, 27.144], [5.887, 9.78, 25.109], [4.036, 5.708, 29.148], [3.999, 7.175, 31.007], [5.961, 8.53, 31.083], [5.988, 9.885, 29.115]]}, "superlattice_after_relaxing": {"cell_A": [[7.99, 0.0, 0.0], [0.0, 11.3, 0.0], [0.0, 0.0, 32.115]], "symbols": ["Zn", "S", "Zn", "S", "Cd", "S", "Zn", "S", "Zn", "S", "Cd", "S", "Zn", "S", "Cd", "S", "Cd", "S", "Cd", "S", "Cd", "S", "Cd", "S", "Zn", "S", "Cd", "S", "Cd", "S", "Cd", "S", "Zn", "S", "Zn", "S", "Cd", "S", "Zn", "S", "Zn", "S", "Cd", "S", "Zn", "S", "Cd", "S", "Cd", "S", "Cd", "S", "Cd", "S", "Cd", "S", "Zn", "S", "Cd", "S", "Cd", "S", "Cd", "S", "In", "P", "In", "P", "Ga", "P", "In", "P", "In", "P", "In", "P", "In", "P", "Ga", "P", "Ga", "P", "In", "P", "Ga", "P", "Ga", "P", "In", "P", "Ga", "P", "Ga", "P", "Ga", "P", "In", "P", "In", "P", "Ga", "P", "In", "P", "In", "P", "In", "P", "In", "P", "Ga", "P", "Ga", "P", "In", "P", "Ga", "P", "Ga", "P", "In", "P", "Ga", "P", "Ga", "P", "Ga", "P"], "positions_A": [[-0.003, 0.023, 0.856], [0.125, 1.355, 2.797], [1.96, 2.82, 2.957], [2.003, 4.298, 1.086], [0.044, 0.016, 4.948], [0.12, 1.344, 7.099], [1.962, 2.785, 7.046], [1.862, 3.993, 5.01], [0.018, 5.658, 0.944], [0.004, 6.71, 3.047], [1.958, 8.289, 2.867], [1.892, 9.884, 0.896], [0.03, 5.448, 5.019], [0.013, 6.714, 6.993], [1.958, 8.315, 6.989], [2.0, 9.732, 4.922], [4.002, 0.023, 0.9], [3.884, 1.505, 2.952], [6.045, 2.811, 2.814], [5.996, 4.325, 0.779], [3.96, 0.001, 4.975], [3.877, 1.467, 7.019], [6.032, 2.767, 7.002], [6.1, 4.171, 4.925], [3.988, 5.665, 0.845], [4.012, 6.839, 2.857], [6.051, 8.315, 2.938], [6.106, 9.865, 0.915], [3.932, 5.462, 4.977], [3.994, 6.846, 7.093], [6.044, 8.326, 7.017], [5.999, 9.816, 4.966], [0.038, -0.034, 8.978], [0.122, 1.364, 10.842], [1.964, 2.801, 10.95], [2.0, 4.14, 8.99], [0.039, -0.009, 12.96], [0.106, 1.367, 15.096], [1.985, 2.789, 15.101], [1.874, 3.962, 13.015], [0.036, 5.47, 8.984], [0.015, 6.678, 10.997], [1.955, 8.282, 10.943], [1.877, 9.852, 8.978], [0.034, 5.429, 12.996], [-0.003, 6.873, 14.868], [1.98, 8.449, 15.134], [2.0, 9.737, 12.976], [3.97, -0.039, 9.049], [3.879, 1.481, 11.067], [6.033, 2.782, 10.953], [5.988, 4.317, 8.973], [3.959, -0.012, 13.106], [3.879, 1.335, 15.266], [5.984, 2.781, 15.158], [6.095, 4.153, 13.052], [3.958, 5.485, 8.976], [3.998, 6.826, 10.87], [6.053, 8.297, 10.971], [6.122, 9.915, 9.001], [3.93, 5.446, 12.988], [4.004, 6.932, 15.037], [6.013, 8.483, 15.145], [5.995, 9.816, 12.991], [7.98, 11.311, 17.242], [0.002, 1.426, 19.321], [2.033, 2.895, 19.137], [1.993, 4.187, 16.974], [7.948, 11.354, 21.226], [7.878, 1.516, 23.072], [2.026, 2.887, 23.099], [2.102, 4.468, 21.122], [7.988, 5.684, 17.112], [7.884, 7.282, 19.076], [2.022, 8.635, 19.252], [2.085, 9.956, 17.119], [7.949, 5.821, 21.15], [0.001, 7.376, 23.146], [2.025, 8.633, 23.156], [1.987, 10.094, 21.314], [3.978, 11.293, 17.23], [3.983, 1.298, 19.201], [5.947, 2.874, 19.274], [5.989, 4.223, 17.174], [4.021, 11.337, 21.211], [4.097, 1.407, 23.155], [5.952, 2.876, 23.151], [5.878, 4.358, 21.318], [3.985, 5.677, 17.219], [4.088, 7.172, 19.269], [5.95, 8.631, 19.199], [5.881, 9.921, 17.208], [4.026, 5.82, 21.211], [3.992, 7.274, 23.077], [5.963, 8.622, 23.148], [5.987, 9.973, 21.185], [7.961, 11.355, 25.149], [0.009, 1.383, 27.304], [2.047, 2.866, 27.221], [1.993, 4.323, 25.168], [7.957, 11.351, 29.24], [7.883, 1.463, 31.13], [1.995, 2.865, 31.092], [2.109, 4.485, 29.171], [7.952, 5.799, 25.125], [7.887, 7.293, 27.159], [2.038, 8.637, 27.211], [2.104, 9.988, 25.071], [7.965, 5.831, 29.205], [0.014, 7.231, 31.297], [1.993, 8.528, 31.098], [1.998, 10.071, 29.308], [4.031, 11.333, 25.106], [3.999, 1.262, 27.131], [5.958, 2.851, 27.199], [5.99, 4.216, 25.075], [4.035, 11.336, 29.164], [4.105, 1.5, 31.005], [5.994, 2.876, 31.028], [5.905, 4.369, 29.227], [4.027, 5.796, 25.15], [4.106, 7.169, 27.288], [5.958, 8.623, 27.195], [5.89, 9.885, 25.166], [4.042, 5.835, 29.239], [3.995, 7.202, 31.173], [6.009, 8.51, 31.094], [6.0, 9.955, 29.184]]}, "run_times": ["r²SCAN+rVV10 relaxation of a strained layer in VASP, 2 runs (32 atoms): 1,889 to 3,606 s each on 16 vCPUs (AMD EPYC, Intel Xeon).", "r²SCAN and HSE06 levels of a strained layer in VASP, 2 runs (32 atoms): 1,648 to 1,858 s each on 16 vCPUs (AMD EPYC, Intel Xeon).", "r²SCAN levels of a strained layer, without and with spin–orbit coupling, in VASP, 2 runs (32 atoms): 443 to 525 s each on 16 vCPUs (AMD EPYC).", "r²SCAN relaxation of the superlattice in VASP, 2 runs (128 atoms): 2,317 to 4,991 s each on 60 vCPUs (AMD EPYC)."]}